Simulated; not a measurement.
{"material": "amorphous W₆₂Zn₃₈", "nominal_atomic_percent": {"W": 62.0, "Zn": 38.0}, "how_its_cells_were_made": "The learned potential PET-MAD-S 1.6 cooled 6 melts of about 100 atoms (starting temperature 2500 to 3000 K) at 20 to 180 K/ps, with its pressure corrected to DFT's, to 45% of their starting temperature, and then to 300 K in a few ps. VASP, in r²SCAN at one k-point, without spin, then relaxed each glass's atoms and volume at 0 K. So fast a quench leaves more disorder than a real glass has, and the composition may really crystallise or unmix.", "cell": "Number 6 of 6. One cell's values scatter about the glass's.", "atoms_in_the_cell": {"W": 62, "Zn": 38}, "structure": {"method": "A learned potential's quench, relaxed in r²SCAN by VASP.", "cubic_cell_side_angstrom": 11.566, "positions_angstrom": {"W": [[10.13, 4.39, 10.76], [0.7, 11.48, 1.83], [10.0, 4.16, 4.61], [2.66, 11.19, 8.21], [9.18, 4.03, 7.16], [8.98, 6.9, 5.61], [3.37, 11.27, 0.88], [8.89, 6.47, 8.23], [9.42, 1.73, 2.36], [2.46, 2.33, 8.73], [1.48, 11.56, 10.64], [6.09, 5.53, 8.6], [4.29, 2.98, 2.08], [3.39, 5.37, 0.91], [6.39, 7.76, 6.84], [2.79, 2.25, 0.07], [4.28, 8.34, 1.58], [8.8, 9.36, 0.79], [10.55, 4.3, 1.98], [4.92, 11.25, 2.96], [2.74, 1.11, 3.13], [3.37, 5.06, 9.03], [11.3, 5.84, 6.19], [11.54, 2.06, 9.72], [2.22, 9.87, 3.26], [2.39, 7.02, 10.69], [4.5, 3.64, 6.76], [8.22, 5.3, 3.27], [0.01, 2.22, 0.71], [8.37, 9.43, 5.09], [11.01, 6.5, 3.44], [3.71, 9.48, 10.35], [8.93, 7.94, 3.02], [5.85, 10.09, 0.09], [3.74, 5.81, 3.65], [5.24, 1.54, 4.95], [8.25, 3.8, 1.04], [7.72, 0.05, 1.26], [5.91, 10.29, 5.52], [6.35, 7.04, 4.16], [3.81, 9.04, 6.85], [6.89, 8.19, 9.73], [4.25, 8.58, 4.26], [5.06, 6.74, 11.08], [1.86, 7.35, 5.23], [9.39, 1.61, 8.18], [11.2, 8.81, 4.67], [0.08, 4.41, 8.5], [2.12, 4.62, 6.63], [9.8, 10.69, 3.02], [1.98, 7.28, 2.62], [11.42, 6.61, 9.67], [5.66, 10.14, 8.57], [4.97, 3.01, 9.3], [1.89, 7.07, 7.87], [4.83, 0.85, 7.45], [6.83, 2.71, 7.39], [10.85, 8.29, 7.44], [8.31, 9.3, 7.69], [7.57, 0.19, 6.95], [4.29, 6.29, 6.41], [1.22, 9.8, 6.52]], "Zn": [[0.23, 2.25, 3.58], [0.42, 0.75, 7.36], [9.5, 8.44, 9.92], [6.73, 9.43, 2.81], [6.97, 7.55, 1.12], [0.05, 2.91, 6.29], [1.87, 9.16, 0.66], [11.33, 8.75, 1.99], [1.73, 3.71, 2.09], [6.71, 2.19, 2.63], [1.22, 9.18, 9.26], [10.74, 10.77, 8.93], [8.17, 10.71, 10.08], [9.5, 6.59, 0.79], [10.25, 11.51, 0.1], [9.74, 1.44, 5.24], [5.86, 5.48, 1.97], [5.68, 4.12, 11.51], [1.15, 4.75, 4.18], [6.8, 1.05, 9.55], [9.01, 1.84, 10.94], [3.22, 3.37, 4.43], [0.42, 6.22, 0.77], [5.73, 4.18, 4.17], [6.96, 5.18, 6.09], [7.79, 3.61, 9.66], [7.59, 0.29, 4.06], [2.45, 1.75, 6.08], [10.19, 10.86, 6.39], [3.34, 11.17, 5.32], [4.41, 7.54, 8.76], [4.27, 0.52, 10.06], [0.52, 11.55, 4.6], [7.72, 2.83, 4.88], [7.74, 5.85, 10.74], [5.58, 1.47, 0.32], [1.36, 4.36, 10.84], [11.29, 9.34, 11.17]]}}, "density": {"method": "The volume that VASP's r²SCAN gave after the learned potential's quench.", "known_error": "Against 31 measured amorphous metals it was 3% high on average, and its root-mean-square error in a change was 9%.", "g_per_cm3": 14.9}, "resistivity": {"method": "Calculated by the Kubo–Greenwood formula, in r²SCAN without spin, by our plane-wave PAW DFT code, at 500 eV on a shifted 3×3×3 mesh. The formula's delta function is broadened to a half-width of 0.1 eV at 1/e of its height. The conductivity is averaged over the axes. The structure is VASP's relaxed one, with no thermal motion, so the temperature enters only by the Fermi function. Spin–orbit coupling, localisation beyond the cell, and a real sample's impurities, voids and surfaces are left out.", "known_error": "It narrowly missed our bar on 93 measured amorphous metals with under 40% of Mn, Fe and Co. It was about 10% low on average, and the root-mean-square error of the logarithm was 26% (32% among films), against 53% for one constant. By a split made afterwards, the 71 that are based on transition metals give 21% against 28%, with 83% of clearly different pairs in the right order, where our bar is 85%. All ten that measure over 300 µΩ cm came out at 0.4 to 0.7 of that. Only one of the 93 held nitrogen, and none was a boride or phosphide of an early transition metal.", "at_300_k_microohm_cm": 182.0, "at_other_broadenings_microohm_cm": {"0.05 eV": 203.0, "0.2 eV": 181.0, "0.4 eV": 168.0}, "notes_on_the_results": {"cautions": ["Among the checked alloys that were calculated at 100 to 200 µΩ cm, one constant did as well as this method (22%), so a small difference from another such alloy may not be real."]}}, "density_of_states": {"method": "Our sums over the same levels, in r²SCAN without spin, by our plane-wave PAW DFT code, each broadened by exp(−x²/s²) with s = 0.15 eV, and counting both spins.", "known_error": "It wasn't checked against measurements. A measured Sommerfeld coefficient is larger than the bare one, by the electrons' coupling to vibrations and spins.", "at_the_fermi_level_per_ev_and_atom": 0.5}, "run_times": ["r²SCAN ground state and Kubo–Greenwood sums in our DFT code (100 atoms): 243 s on 16 vCPUs (AMD EPYC)."]}